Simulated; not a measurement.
{"formula": "Ti2MoCo", "space_group": "Fm-3m", "property": "relaxed structure and formation energy", "method": {"name": "r²SCAN", "program": "dft", "known_error": "On magnetic metals in our tests, it missed measured formation enthalpies by 0.08 eV per atom and volumes by 2% on average. Its competing phases and elements may have used any of our builds. Put on one zero, their energies agreed within 0.13 meV per atom in nine of ten, but about one magnetic run in fifty ended in another state."}, "notes": ["A learned potential took the relaxation's first steps, and DFT finished it. No distortion of lower symmetry was looked for, except any that an order of spins or orbitals brings, so the crystal may be unstable against one.", "The hull is built from a list of measured and predicted phases of these elements, in the same method. Most of those were relaxed by a learned potential and then loosely by DFT, which in a few left the potential's cell as it was.", "In our tests the cohesive energies of 22 transition metals missed by 0.4 eV per atom on average, and a compound carries its elements' errors in proportion.", "The states at the Fermi level are averaged over about 0.1 eV.", "The formation energy is relative to ω-Ti (lower in r²SCAN than its usual form), bcc Mo and ferromagnetic fcc Co (lower in r²SCAN than its usual form).", "Our list of phases has no other structure of this formula, so none was compared.", "The relaxed crystal is itself among the listed phases, one from the Materials Project.", "r²SCAN puts the magnetic metals Cr, Fe and Co too low in energy beside many of their compounds, so one that has been made can seem unstable, most of all where that element is among its competing phases. In our tests, the formation energies of CoSb, Co₂P, Zr₂Co, HfCo₂, FeGe, FeSi and Cr₃Si lay about 0.1 to 0.2 eV per atom above measured ones, but those of Pt's alloys with Cr or Fe (CrPt₃, FePt, FePt₃ and Fe₃Pt) lay about as far below."], "caution": "Some of these results are doubtful; see the notes after them.", "structure": {"cell": {"a": 6.098}, "sites": [["Ti", "8c", 0.25, 0.25, 0.25], ["Mo", "4a", 0, 0, 0], ["Co", "4b", 0.5, 0.5, 0.5]], "relaxed_in": "r²SCAN", "before_relaxation": {"source": "a calculated one from the Open Quantum Materials Database", "space_group": "Fm-3m", "cell": {"a": 6.114}, "sites": [["Ti", "8c", 0.25, 0.25, 0.25], ["Mo", "4a", 0, 0, 0], ["Co", "4b", 0.5, 0.5, 0.5]]}}, "values": {"formation_energy_eV_per_atom": -0.197, "energy_above_hull_meV_per_atom": 66, "cohesive_energy_eV_per_atom": 5.13, "band_gap_eV": 0.0, "states_at_fermi_level_per_eV_per_atom": 0.91, "unenhanced_sommerfeld_coefficient_mJ_per_K2_per_mol_of_atoms": 2.14, "density_g_per_cm3": 7.34, "volume_Å3_per_atom": 14.17, "magnetic_order": "ferromagnetic", "kind_of_order_is_decided_in_this_method": false, "net_moment_μB_per_formula_unit": 0.17, "dimensions_of_bonding": 3, "is_polar": false, "nearest_neighbours_Å": {"Ti–Co": 2.64, "Ti–Mo": 2.64}, "neighbours": {"Ti": "4 Mo at 2.64 Å, 4 Co at 2.64 Å and 6 Ti at 3.05 Å", "Mo": "8 Ti at 2.64 Å and 6 Co at 3.05 Å", "Co": "8 Ti at 2.64 Å and 6 Mo at 3.05 Å"}, "lowest_mixture_of_other_formulas": [{"formula": "TiCo", "space_group": "Pm-3m", "share_of_atoms": 0.5, "formation_energy_eV_per_atom": -0.408, "structure_is_from": "the Materials Project"}, {"formula": "Ti3Mo2", "space_group": "R-3m", "share_of_atoms": 0.312, "formation_energy_eV_per_atom": -0.101, "structure_is_by_analogy": true}, {"formula": "TiMo2", "space_group": "I4/mmm", "share_of_atoms": 0.188, "formation_energy_eV_per_atom": -0.147, "structure_is_from": "OQMD"}], "energy_above_that_mixture_meV_per_atom": 66}, "notes_on_the_results": {"notes": ["The magnetic order is undecided, since the lowest states are too close to rank with confidence. DFT often gives a metal weak moments that the real one lacks, so this one's may not be real."]}, "run_times": {"relaxation_and_ground_state": ["The learned potential PET-OMat, first guess at the structure, which DFT may not use (4 atoms): 7 s on 4 vCPUs (AMD EPYC).", "r²SCAN single point, 5 runs: from 5 s (4 atoms, 9×9×9 k-mesh, light settings) to 26 s (8 atoms, 512 k-points, spin-polarised, light settings) on 4 vCPUs (AMD EPYC), summing to 49 s.", "r²SCAN single point (16 atoms, 256 k-points, spin-polarised, light settings): 37 s on 16 vCPUs (AMD EPYC).", "r²SCAN relaxation, 3 runs (4 atoms, 4 steps): from 11 s (9×9×9 k-mesh, spin-polarised) to 16 s (16×16×16 k-mesh) on 4 vCPUs (AMD EPYC), summing to 40 s.", "r²SCAN relaxation (4 atoms, 16×16×16 k-mesh, spin-polarised, 5 steps): 12 s on 16 vCPUs (AMD EPYC).", "r²SCAN single point (8 atoms, 512 k-points, spin-polarised, light settings): 1.8 min on 4 vCPUs (AMD EPYC).", "r²SCAN single point with band energies (4 atoms, 16×16×16 k-mesh, bands at 132 k-points, spin-polarised): 28 s on 4 vCPUs (AMD EPYC).", "Together these used 29 vCPU-minutes."]}}